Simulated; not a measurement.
{"formula": "ZrPd5Sb", "space_group": "P4/mmm", "property": "Bader charges", "method": {"name": "r²SCAN, with Bader's analysis of the density", "program": "our DFT code", "known_error": "In our tests on over 100 crystals, our DFT code's and VASP's mean charges of an element differed by 0.01 e in the median, and by about 0.3 e at most, in perchlorates, where our DFT code's match a calculation with all the electrons."}, "notes": ["Sites are numbered by element in the order of the structure's list, and are given only where an element's atoms differ by 0.05 e or more.", "A Bader charge is not an oxidation state: in a salt it's usually smaller, and in an alloy it also counts how the atoms share the space.", "Our own script averages the atoms' charges, and gives any maximum of the density on a bond between two like atoms of a non-metal or metalloid to those atoms.", "Electrons between the atoms, as in an electride, count as an atom's unless the density has a maximum there.", "The values leave out spin–orbit coupling."], "structure": {"cell": {"a": 4.036, "c": 7.515}, "sites": [["Zr", "1a", 0, 0, 0], ["Pd", "1c", 0.5, 0.5, 0], ["Pd", "4i", 0, 0.5, 0.2617], ["Sb", "1d", 0.5, 0.5, 0.5]], "relaxed_in": "r²SCAN", "starting_structure": "a calculated one from the Alexandria database"}, "values": {"mean_charges_e": {"Zr": 1.83, "Pd": -0.46, "Sb": 0.44}, "charges_of_unlike_sites_e": {"Pd1": -0.55, "Pd2": -0.43}, "mean_basin_volumes_Å3": {"Zr": 12.5, "Pd": 17.9, "Sb": 20.2}}, "ground_state": {"method": "r²SCAN", "program": "our DFT code", "energy_above_hull_meV_per_atom": 29, "magnetic_order": "none"}, "run_times": {"this_property": ["Our DFT code, r²SCAN single point with Bader charges (7 atoms, 720 k-points): 17 s on 4 vCPUs (AMD EPYC)."]}}